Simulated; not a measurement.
{"formula": "KUO(PO4)", "space_group": "C2/c", "property": "relaxed structure and formation energy", "method": {"name": "r²SCAN+U (U = 1 eV on uranium)", "program": "dft", "known_error": "On oxides and halides of Ce and uranium in our tests, it missed measured formation enthalpies by 0.04 eV per atom on average."}, "notes": ["A learned potential took the relaxation's first steps, and DFT finished it. No distortion of lower symmetry was looked for, except any that an order of spins or orbitals brings, so the crystal may be unstable against one.", "The values with spin–orbit coupling rest on a further run, with no atom moved and the spins started along c. All the others leave it out.", "The hull is built from a list of measured and predicted phases of these elements, in the same method. Most of those were relaxed by a learned potential and then loosely by DFT, which in a few left the potential's cell as it was.", "The energies of the metals with a U, and of O₂, F₂ and Cl₂, each have a shift that is fitted to measured formation enthalpies.", "A label such as O1 counts that element's sites, in the structure's order.", "Our list of phases has no other structure of this formula, so none was compared.", "The moments on uranium are the spins alone, without the orbital moment, which opposes the spin and is usually as large or larger. The real moments on uranium, and their order, may be quite different, or they may vanish.", "Uranium has no stable isotope, so this crystal is radioactive.", "The formation energy isn't corrected for spin–orbit coupling.", "In our tests on UO₂, CeO₂ and CeF₃, the gap in r²SCAN+U was about 1 to 3 eV too narrow (against the measured gaps in Chen and Kaltsoyannis, J. Phys. Chem. C 126, 11426, 2022; Lukens et al., Chemical Science, 2023; and Itoh et al., Journal of Luminescence, 2009).", "With spin–orbit coupling a gap in r²SCAN+U is usually too narrow, so it needn't be nearer the real one than the gap without.", "r²SCAN+U can choose the wrong magnetic order, or give one to a crystal that really has none."], "caution": "Some of these results are doubtful; see the notes after them.", "values": {"formation_energy_eV_per_atom": -2.973, "energy_above_hull_meV_per_atom": 39, "band_gap_eV": 2.2, "gap_is_direct": true, "least_direct_gap_eV": 2.2, "density_g_per_cm3": 5.13, "volume_Å3_per_atom": 15.71, "magnetic_order": "antiferromagnetic", "kind_of_order_is_decided_in_this_method": true, "net_moment_μB_per_formula_unit": 0.0, "band_gap_with_spin_orbit_eV": 1.85, "dimensions_of_bonding": 3, "is_polar": false, "nearest_neighbours_Å": {"P–O": 1.55, "U–O": 2.1, "K–O": 2.56}, "neighbours": {"K": "7 O at 2.56 to 3.09 Å [2 more O at 3.62 Å]", "U": "6 O (2 at 2.10, 2 at 2.36 and 2 at 2.37 Å, the nearest two 180° apart) [UO₆ octahedron, uneven bonds, angles 83 to 97°]", "P": "4 O at 1.55 Å", "O1": "2 U at 2.10 Å (140° apart) and 1 K at 2.56 Å", "O2": "1 P at 1.55 Å, 1 U at 2.37 Å and 2 K at 2.82 and 3.09 Å", "O3": "1 P at 1.55 Å, 1 U at 2.36 Å and 1 K at 2.71 Å"}, "shortest_distances_of_other_pairs_Å": {"K–P": 3.32, "K–U": 3.68, "U–U": 3.96}, "lowest_mixture_of_other_formulas": [{"formula": "K2U(PO4)2", "space_group": "P-3", "share_of_atoms": 0.812, "formation_energy_eV_per_atom": -2.854, "structure_is_by_analogy": true}, {"formula": "UO2", "space_group": "Cmce", "share_of_atoms": 0.188, "formation_energy_eV_per_atom": -3.696, "structure_is_from": "our own calculations"}], "energy_above_that_mixture_meV_per_atom": 39}, "structure": {"cell": {"a": 7.229, "b": 9.626, "c": 7.91, "beta": 114.01}, "sites": [["K", "4e", 0, 0.3395, 0.25], ["U", "4a", 0, 0, 0], ["P", "4e", 0, 0.6845, 0.25], ["O", "4e", 0, 0.074, 0.25], ["O", "8f", 0.0861, 0.2224, 0.6389], ["O", "8f", 0.1678, 0.4104, 0.8849]], "relaxed_in": "r²SCAN+U (U = 1 eV on uranium)", "before_relaxation": {"source": "a calculated one from the Alexandria database", "space_group": "C2/c", "cell": {"a": 7.327, "b": 9.662, "c": 7.96, "beta": 114.37}, "sites": [["K", "4e", 0, 0.3372, 0.25], ["U", "4a", 0, 0, 0], ["P", "4e", 0, 0.6833, 0.25], ["O", "4e", 0, 0.0708, 0.25], ["O", "8f", 0.0803, 0.2233, 0.6344], ["O", "8f", 0.1703, 0.4125, 0.882]]}}, "notes_on_the_results": {"notes": ["Through its 6 O, U shares corners with 2 U (U–O–U 140°) and 4 P. Through its 4 O, P shares corners with 4 U. That count leaves out K.", "The formation energy is relative to bcc K, uranium's fitted energy, black P (measured enthalpies usually start from red P or else from white P, which lies higher) and O₂'s fitted energy.", "Occupations of the f shells' natural orbitals, out of 1 for each spin, with U = 1 eV on uranium: U, majority 1.00, 0.99, 0.22, 0.10, 0.09, 0.04, 0.03 and minority 0.14, 0.08, 0.07, 0.04 × 2, 0.02, 0.00. These 5f orbitals are found without spin–orbit coupling, which would mix them, so the real states are combinations of them.", "The electrons with a U may settle in several states, and this is the lowest that a search found in this cell.", "The band gap is direct, at Γ. The valence bands are as high at the zone-boundary point k = (0.5, 0.5, 0), to within 0.01 eV. Here k is in the reciprocal axes of the conventional cell."]}, "run_times": {"relaxation_and_ground_state": ["The learned potential PET-OMat, first guess at the structure, which DFT may not use (16 atoms): 9 s on 4 vCPUs (Intel Xeon).", "r²SCAN+U single point, 14 runs: from 22 s (16 atoms, 24 k-points, light settings) to 2.6 min (16 atoms, 45 k-points, spin-polarised) on 4 vCPUs (Intel Xeon), summing to 13 min.", "r²SCAN+U single point, 4 runs (spin-polarised): from 32 s (32 atoms, 18 k-points, light settings) to 1.9 min (16 atoms, 180 k-points) on 16 vCPUs (Intel Xeon), summing to 4.5 min.", "r²SCAN+U search for the lowest filling of the orbitals, 2 runs (16 atoms, 12 k-points, spin-polarised, light settings): 48 to 99 s each on 4 vCPUs (Intel Xeon).", "r²SCAN+U relaxation (16 atoms, 45 k-points, spin-polarised, 7 steps): 2.8 min on 16 vCPUs (Intel Xeon).", "r²SCAN+U single point with band energies, 3 runs (16 atoms, spin-polarised): from 31 s (24 k-points, bands at 19 k-points) to 2.1 min (180 k-points, bands at 179 k-points) on 16 vCPUs (Intel Xeon), summing to 3.9 min.", "r²SCAN+U+SOC single point with band energies, 2 runs (16 atoms, 24 k-points): 4.0 min (bands at 19 k-points) and 17 min (with a search for the band edges over many further k-points) on 16 vCPUs (Intel Xeon).", "Together these used 9.7 vCPU-hours."]}}